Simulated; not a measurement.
{"material": "amorphous Al₀.₈Si₀.₂O₁.₁₆N₀.₂₉ on GaN", "family": "amorphous insulators on GaN and silicon carbide", "design": {"channel": "GaN", "host": "Al", "guest": "Si", "share": 0.2, "nitrogen": 0.2}, "what": "one cell of amorphous Al₀.₈Si₀.₂O₁.₁₆N₀.₂₉", "formula": "Al41N15O59Si10", "method": "Quenched from the melt with the learned potential PET-MAD, which also gave the vibrations, and relaxed with its cell in r²SCAN (our DFT code). The gap with vibrations is from one snapshot, so its difference from the gap at rest is noisy. A gap is at Γ. It passes over one filled level for every 20 anions, and up to as many empty ones that are spread over fewer than ten atoms. The optical permittivity is from r²SCAN in VASP.", "check_against_measurements": {"summary": "Barriers for holes were compared with 18 photoemission values from three groups, mostly of simple oxides on GaN. A change of insulator within one group's values was 0.63 eV off, against 1.03 eV for predicting no change, but among the metal oxides alone it was hardly better than predicting no change. Barriers for electrons failed the same check (1.6 eV off, no better than no change), and oxynitrides, the interface's own dipole and the other properties are unchecked.", "properties": {"barrier for holes": {"bar": "missed, with an error in a change of 0.63 eV, where 0.5 was allowed and predicting no change gives 1.03", "least_change_taken_as_resolved": "0.65 eV"}}, "failed": {"barrier for electrons": "an error in a change of 1.63 eV, against a bar of 0.50 and 1.60 for predicting no change"}}, "known_limit": "Against 12 measured cases on GaN and SiC, ten of this method's conduction edges were within about 0.8 eV, as often high as low. MgO's was about 3 eV too low, and that of an oxide of Al and Ti 1.5 eV too high. So a change in the barrier for electrons between insulators was no better than predicting none.", "caveats": ["By our own rule, a cell is partly crystallised if its cations' strongest Bragg peak is over half a perfect crystal's. Glassy ones have 0.15 to 0.4 of it, and some lie between.", "The hybrid's gaps of these glasses can miss those of real films by about 2 eV either way. Silica's is 9.9 eV against a measured 8.9 (Afanas'ev and Stesmans, 2000), and MgO's barriers on GaN are 2.3 eV for holes and 0.1 for electrons, against a measured 1.2 and 2.8 (Supardan and colleagues, 2019)."], "quench_ps": 13.8, "partly_crystallised": false, "gap_ev": {"r2scan": 3.888, "hse06": 4.801, "dielectric_dependent_pbe0": 6.605, "dielectric_dependent_pbe0_with_vibrations": 6.335}, "cations": {"Al": {"anions_around": 4.22, "median_bond_angstrom": 1.83}, "Si": {"anions_around": 4.0, "median_bond_angstrom": 1.661}}, "largest_force_left_ev_angstrom": 0.022, "structure_from_learned_potential": {"lattice_angstrom": [[11.754, 0.0, 0.0], [0.0, 11.754, 0.0], [0.0, 0.0, 11.754]], "sites_fractional": [["O", 0.7835, 0.1675, 0.0675], ["O", 0.3021, 0.7932, 0.1814], ["Si", 0.5009, 0.9946, 0.429], ["O", 0.3979, 0.4632, 0.8667], ["Al", 0.0827, 0.8164, 0.8899], ["O", 0.6949, 0.7075, 0.3427], ["O", 0.5273, 0.7069, 0.9522], ["Al", 0.9061, 0.3853, 0.7678], ["Al", 0.6153, 0.8831, 0.6463], ["O", 0.0005, 0.5963, 0.6174], ["O", 0.1466, 0.6962, 0.4552], ["O", 0.5348, 0.8434, 0.7646], ["Al", 0.0707, 0.592, 0.741], ["Al", 0.8605, 0.9478, 0.5874], ["O", 0.7378, 0.1758, 0.8253], ["Al", 0.0996, 0.8686, 0.6685], ["O", 0.2736, 0.0873, 0.9604], ["Si", 0.9873, 0.6753, 0.0968], ["O", 0.2749, 0.4783, 0.4811], ["Al", 0.9797, 0.4385, 0.9673], ["O", 0.1068, 0.2959, 0.2643], ["O", 0.2128, 0.1188, 0.3286], ["O", 0.5582, 0.508, 0.2716], ["Al", 0.7719, 0.6967, 0.214], ["N", 0.8631, 0.3406, 0.9167], ["O", 0.6901, 0.2593, 0.3077], ["Al", 0.413, 0.5967, 0.9554], ["O", 0.3225, 0.1264, 0.5621], ["N", 0.4118, 0.9801, 0.1584], ["O", 0.3818, 0.6765, 0.8236], ["O", 0.3797, 0.359, 0.6592], ["Al", 0.5874, 0.2247, 0.4147], ["Al", 0.9544, 0.2402, 0.6076], ["O", 0.3896, 0.7501, 0.3954], ["O", 0.5064, 0.4908, 0.0331], ["O", 0.9976, 0.7132, 0.9607], ["Al", 0.2505, 0.0261, 0.6544], ["Al", 0.614, 0.5175, 0.1407], ["O", 0.5035, 0.5446, 0.5109], ["N", 0.0227, 0.1437, 0.9024], ["Al", 0.7372, 0.1942, 0.6675], ["O", 0.7613, 0.8975, 0.7078], ["Al", 0.4613, 0.1118, 0.6404], ["Si", 0.095, 0.2657, 0.8533], ["N", 0.7777, 0.7664, 0.9035], ["O", 0.2107, 0.5263, 0.7478], ["Al", 0.3023, 0.9, 0.0662], ["N", 0.3748, 0.8777, 0.9322], ["Al", 0.293, 0.3988, 0.7669], ["O", 0.5274, 0.0668, 0.9272], ["Al", 0.3987, 0.425, 0.5301], ["O", 0.2235, 0.895, 0.5735], ["Al", 0.2739, 0.6659, 0.725], ["Al", 0.9824, 0.0484, 0.7783], ["O", 0.3738, 0.0457, 0.7423], ["O", 0.0975, 0.3574, 0.9612], ["O", 0.8231, 0.3228, 0.664], ["O", 0.3454, 0.7034, 0.5996], ["O", 0.4438, 0.2652, 0.9496], ["N", 0.1238, 0.0078, 0.7321], ["O", 0.8947, 0.7548, 0.159], ["Al", 0.4271, 0.1352, 0.2038], ["Al", 0.694, 0.2381, 0.1568], ["O", 0.7299, 0.4551, 0.4423], ["O", 0.112, 0.1115, 0.1293], ["O", 0.362, 0.9531, 0.4044], ["Al", 0.5934, 0.1861, 0.8579], ["Si", 0.013, 0.3514, 0.35], ["O", 0.1478, 0.9055, 0.9981], ["N", 0.9493, 0.2827, 0.4601], ["O", 0.9648, 0.8763, 0.8044], ["Al", 0.0023, 0.7031, 0.5175], ["Si", 0.8245, 0.8838, 0.8385], ["O", 0.5043, 0.3441, 0.4487], ["Al", 0.7988, 0.3083, 0.4145], ["Al", 0.2684, 0.7799, 0.4885], ["Al", 0.3876, 0.0202, 0.885], ["N", 0.7141, 0.3975, 0.1001], ["O", 0.1111, 0.6863, 0.1495], ["O", 0.7023, 0.2178, 0.5135], ["O", 0.3014, 0.6202, 0.0457], ["Si", 0.4573, 0.7902, 0.8612], ["O", 0.9615, 0.5284, 0.8325], ["N", 0.8888, 0.0945, 0.6499], ["Al", 0.6589, 0.7645, 0.0042], ["Al", 0.4684, 0.6871, 0.5114], ["O", 0.8834, 0.6863, 0.4411], ["Al", 0.8574, 0.6314, 0.9161], ["Al", 0.3042, 0.2312, 0.9956], ["O", 0.5662, 0.1516, 0.1399], ["N", 0.9314, 0.5416, 0.0678], ["O", 0.7423, 0.5333, 0.905], ["Si", 0.7404, 0.4054, 0.9549], ["O", 0.8444, 0.0086, 0.894], ["N", 0.039, 0.3102, 0.7285], ["N", 0.3104, 0.2301, 0.1511], ["O", 0.7602, 0.921, 0.4845], ["N", 0.4742, 0.1267, 0.3662], ["O", 0.8927, 0.3537, 0.2712], ["O", 0.6192, 0.3495, 0.8938], ["O", 0.8115, 0.5606, 0.2584], ["Al", 0.184, 0.5496, 0.3936], ["Al", 0.6707, 0.8255, 0.4243], ["Al", 0.5811, 0.4672, 0.4068], ["O", 0.592, 0.7691, 0.5442], ["Al", 0.3207, 0.1012, 0.4173], ["N", 0.1405, 0.7406, 0.7613], ["O", 0.9825, 0.8491, 0.5747], ["O", 0.5593, 0.8989, 0.3452], ["O", 0.2414, 0.2751, 0.8488], ["N", 0.5406, 0.0002, 0.5647], ["O", 0.2612, 0.5835, 0.2709], ["O", 0.6363, 0.892, 0.0707], ["Al", 0.8492, 0.4522, 0.171], ["Al", 0.5522, 0.0094, 0.0723], ["O", 0.5684, 0.1891, 0.7084], ["Si", 0.4923, 0.3912, 0.9373], ["Al", 0.7907, 0.587, 0.4014], ["Al", 0.4055, 0.8632, 0.2803], ["Al", 0.8484, 0.1623, 0.9365], ["Al", 0.1221, 0.0576, 0.9943], ["Si", 0.1831, 0.192, 0.2152], ["Si", 0.2461, 0.6612, 0.1638], ["O", 0.0543, 0.4806, 0.3719], ["O", 0.6731, 0.6561, 0.1096]]}, "structure_after_r2scan": {"lattice_angstrom": [[11.621, -0.169, -0.077], [-0.169, 11.634, 0.151], [-0.077, 0.151, 11.905]], "sites_fractional": [["O", 0.7771, 0.1643, 0.0641], ["O", 0.313, 0.7811, 0.1738], ["Si", 0.4957, 0.9897, 0.43], ["O", 0.406, 0.4667, 0.8615], ["Al", 0.0844, 0.8163, 0.8869], ["O", 0.701, 0.7108, 0.3428], ["O", 0.5238, 0.7161, 0.9556], ["Al", 0.9027, 0.3849, 0.7708], ["Al", 0.6123, 0.8811, 0.6457], ["O", 0.0017, 0.6008, 0.6147], ["O", 0.1557, 0.7032, 0.4519], ["O", 0.535, 0.8524, 0.7673], ["Al", 0.0716, 0.5921, 0.7383], ["Al", 0.8628, 0.9514, 0.5839], ["O", 0.7465, 0.1745, 0.8212], ["Al", 0.0976, 0.8719, 0.6692], ["O", 0.2657, 0.0946, 0.9678], ["Si", 0.9906, 0.6732, 0.0941], ["O", 0.2769, 0.4799, 0.4843], ["Al", 0.9843, 0.4366, 0.969], ["O", 0.102, 0.2907, 0.2692], ["O", 0.1944, 0.1043, 0.3374], ["O", 0.5583, 0.5034, 0.2697], ["Al", 0.7759, 0.7016, 0.2143], ["N", 0.8635, 0.3387, 0.9193], ["O", 0.6887, 0.2558, 0.3069], ["Al", 0.4151, 0.598, 0.9522], ["O", 0.3244, 0.1268, 0.5576], ["N", 0.41, 0.9769, 0.1591], ["O", 0.3786, 0.6847, 0.8256], ["O", 0.3813, 0.3563, 0.661], ["Al", 0.5843, 0.2212, 0.4124], ["Al", 0.9558, 0.2463, 0.611], ["O", 0.3938, 0.7432, 0.3919], ["O", 0.5131, 0.4961, 0.0301], ["O", 0.9974, 0.7116, 0.9587], ["Al", 0.249, 0.0326, 0.6557], ["Al", 0.6174, 0.5178, 0.142], ["O", 0.5078, 0.5409, 0.5096], ["N", 0.0211, 0.1412, 0.9039], ["Al", 0.7397, 0.192, 0.6632], ["O", 0.7613, 0.895, 0.7023], ["Al", 0.4629, 0.1121, 0.6384], ["Si", 0.0958, 0.2659, 0.8547], ["N", 0.7748, 0.7633, 0.9017], ["O", 0.2137, 0.5293, 0.7439], ["Al", 0.3029, 0.896, 0.0651], ["N", 0.3722, 0.888, 0.9308], ["Al", 0.2963, 0.4018, 0.7649], ["O", 0.523, 0.0812, 0.9295], ["Al", 0.3998, 0.4201, 0.5309], ["O", 0.2252, 0.8989, 0.58], ["Al", 0.2759, 0.6733, 0.7211], ["Al", 0.9804, 0.0494, 0.7786], ["O", 0.3719, 0.0571, 0.7448], ["O", 0.1008, 0.3515, 0.9675], ["O", 0.8226, 0.3261, 0.6623], ["O", 0.3513, 0.7113, 0.5981], ["O", 0.4281, 0.277, 0.9784], ["N", 0.121, 0.0136, 0.7301], ["O", 0.9013, 0.7539, 0.1543], ["Al", 0.4228, 0.1318, 0.2053], ["Al", 0.6941, 0.2349, 0.1576], ["O", 0.7318, 0.4539, 0.4407], ["O", 0.0984, 0.1075, 0.1338], ["O", 0.3528, 0.9404, 0.4058], ["Al", 0.6039, 0.1849, 0.8509], ["Si", 0.0143, 0.3513, 0.3527], ["O", 0.1456, 0.9027, 0.9997], ["N", 0.9503, 0.2847, 0.4641], ["O", 0.9642, 0.875, 0.8012], ["Al", 0.0101, 0.7078, 0.5119], ["Si", 0.8231, 0.8806, 0.8335], ["O", 0.5015, 0.3391, 0.4489], ["Al", 0.799, 0.3061, 0.4143], ["Al", 0.2781, 0.7963, 0.4854], ["Al", 0.3786, 0.0363, 0.888], ["N", 0.7147, 0.3949, 0.101], ["O", 0.117, 0.683, 0.1448], ["O", 0.7014, 0.2149, 0.5113], ["O", 0.3008, 0.6064, 0.0422], ["Si", 0.4546, 0.8007, 0.8638], ["O", 0.9625, 0.5283, 0.8328], ["N", 0.8882, 0.0973, 0.6498], ["Al", 0.66, 0.7701, 0.0043], ["Al", 0.469, 0.6825, 0.5098], ["O", 0.9003, 0.6845, 0.4228], ["Al", 0.8565, 0.6308, 0.9145], ["Al", 0.288, 0.2402, 0.0113], ["O", 0.5632, 0.1505, 0.1441], ["N", 0.9345, 0.5373, 0.0678], ["O", 0.7406, 0.5292, 0.905], ["Si", 0.7406, 0.4007, 0.9579], ["O", 0.8438, 0.0039, 0.8914], ["N", 0.0369, 0.3146, 0.7337], ["N", 0.3004, 0.2228, 0.1645], ["O", 0.766, 0.9261, 0.4774], ["N", 0.4666, 0.1206, 0.3653], ["O", 0.8915, 0.3528, 0.275], ["O", 0.6149, 0.3402, 0.8993], ["O", 0.8064, 0.5597, 0.2544], ["Al", 0.1897, 0.5545, 0.3942], ["Al", 0.6734, 0.827, 0.4236], ["Al", 0.5811, 0.4655, 0.4055], ["O", 0.5947, 0.7683, 0.5439], ["Al", 0.3122, 0.0931, 0.4172], ["N", 0.1414, 0.7427, 0.7614], ["O", 0.9828, 0.8509, 0.5719], ["O", 0.5578, 0.8998, 0.3471], ["O", 0.2409, 0.2798, 0.8494], ["N", 0.5361, 0.998, 0.5639], ["O", 0.2645, 0.573, 0.268], ["O", 0.6379, 0.8996, 0.0647], ["Al", 0.8505, 0.4516, 0.1731], ["Al", 0.5499, 0.0134, 0.072], ["O", 0.5755, 0.1881, 0.704], ["Si", 0.491, 0.3918, 0.9432], ["Al", 0.7979, 0.5858, 0.3971], ["Al", 0.4086, 0.855, 0.2764], ["Al", 0.85, 0.1584, 0.9379], ["Al", 0.1157, 0.0547, 0.0019], ["Si", 0.172, 0.1828, 0.2244], ["Si", 0.2512, 0.6496, 0.1591], ["O", 0.0585, 0.4825, 0.3687], ["O", 0.6743, 0.6611, 0.1107]]}, "run_times": ["r²SCAN and HSE06 on the channel's crystal in our DFT code (4 atoms): 11 s on 16 vCPUs (Intel Xeon).", "melt, quench and vibrations of the glass with PET-MAD, 6 runs (125 atoms): 2,082 to 2,630 s each on 4 vCPUs (AMD EPYC).", "r²SCAN relaxation of the glass in our DFT code, 6 runs (125 atoms): 127 to 784 s each on 16 vCPUs (Intel Xeon).", "levels of the glass in our DFT code, once with HSE06 and twice with dielectric-dependent PBE0, 6 runs (125 atoms): 215 to 430 s each on 16 vCPUs (Intel Xeon).", "melt and quench of the insulator on the channel with PET-MAD, 10 runs (311 atoms): 1,290 to 1,848 s each on 16 vCPUs (AMD EPYC).", "r²SCAN relaxation of the stack in our DFT code, 10 runs (401 atoms): 410 to 2,162 s each on 16 vCPUs (AMD EPYC, Intel Xeon)."]}